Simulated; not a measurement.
{"formula": "ZrTiB4", "space_group": "Immm", "property": "electric field gradients and quadrupole couplings", "method": {"name": "r²SCAN", "program": "dft", "known_error": "In our tests on 74 crystals, 83 quadrupole couplings of various elements lay typically 10% from the measured ones, and within 25% four times in five, though small ones can be far off."}, "notes": ["The gradients are for atoms at rest. Vzz is the tensor's principal value of largest size. A coupling is the size of eQVzz/h, for the isotope's tabulated quadrupole moment Q (Stone, IAEA, INDC(NDS)-0833, 2021)."], "caution": "Some of these results are doubtful; see the notes after them.", "values": {"sites": {"Zr": {"Vzz_1e21_V_per_m2": 3.5, "asymmetry": 0.33, "isotope": "91Zr", "quadrupole_coupling_size_MHz": 14.9, "highest_NQR_line_MHz": 4.38}, "Ti": {"Vzz_1e21_V_per_m2": 2.63, "asymmetry": 0.02, "isotope": "49Ti", "quadrupole_coupling_size_MHz": 15.7, "highest_NQR_line_MHz": 3.36}, "B": {"Vzz_1e21_V_per_m2": 0.32, "asymmetry": 0.35, "Vzz_axis": "at 67° to its shortest bond (to B)", "isotope": "11B", "quadrupole_coupling_size_MHz": 0.312, "highest_NQR_line_MHz": 0.159}}}, "structure": {"cell": {"a": 3.102, "b": 5.367, "c": 6.826}, "sites": [["Zr", "2a", 0, 0, 0], ["Ti", "2c", 0.5, 0.5, 0], ["B", "8l", 0, 0.3336, 0.2476]], "relaxed_in": "r²SCAN", "starting_structure": "a calculated one from the Alexandria database"}, "ground_state": {"method": "r²SCAN", "program": "dft", "energy_above_hull_meV_per_atom": 49, "magnetic_order": "none"}, "notes_on_the_results": {"notes": ["By Löwdin's projections, B's p orbital along the axis of Vzz holds 0.91 electrons, and the two across it 0.87 each on average. These counts move charge from anions to cations, so they compare only between sites with like neighbours, and to about 0.03 electron. In our tests an imbalance of under 0.2 electron followed the gradient poorly.", "At Zr and Ti, a coarser mesh of k-points may change the gradient by up to a quarter, or by 0.04 × 10²¹ V/m² where it is small.", "The remaining notes are on the crystal's structure and ground state.", "Another structure of this formula, one from the Materials Project in space group P6/mmm, lies 31 meV per atom below the crystal."]}, "run_times": {"this_property": ["r²SCAN single point with electric field gradients (6 atoms, 6,912 k-points): 13 s on 16 vCPUs (Intel Xeon).", "r²SCAN single point with electric field gradients (6 atoms, 3,200 k-points): 16 s on 4 vCPUs (Intel Xeon).", "r²SCAN single point (6 atoms, 1,728 k-points): 13 s on 4 vCPUs (Intel Xeon).", "Together these used 5.4 vCPU-minutes."]}}